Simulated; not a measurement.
{"formula": "Cr3SnS8", "space_group": "R-3m", "property": "Mössbauer parameters", "of": {"nucleus": "119Sn"}, "method": {"name": "r²SCAN", "program": "dft", "known_error": "In our tests its isomer shifts missed 27 measured ones by 0.12 mm/s on average, and its splittings were typically a quarter off, and too large for tin(II)."}, "notes": ["The parameters are for atoms at rest. Velocities are for the γ ray of 23.87 keV. The splitting has the sign of eQVzz, for the excited level's tabulated quadrupole moment Q of −132 mb (Stone, IAEA, INDC(NDS)-0833, 2021).", "The hyperfine field rests on the calculated magnetic order, leaves out its orbital and dipolar parts, and isn't given as a value. At Sb in Pd₂MnSb it was 15% too large (Phys. Rev. C 13, OSTI 7362589).", "The isomer shift is against CaSnO₃ or SnO₂, from the density at the nucleus by a straight line that is fitted to the measured shifts of 27 sites. How well it ranks similar crystals hasn't been tested.", "Spin–orbit coupling is left out, which can move the gradients at and beside Sn. In our tests it moved some heavy elements' by next to nothing, and Bi's in Bi₂Se₃ by over half.", "The gradients are those of the magnetic state, whose order, uneven filling of the orbitals or slight distortion can give a site a gradient or an asymmetry that the structure's symmetry forbids.", "The remaining notes are on the crystal's structure and ground state.", "Without a U, r²SCAN can turn an insulating sulfide or selenide with moments into a metal, as r²SCAN did GaV₄S₈ in our tests, though most such metals had no gap in HSE06 either.", "r²SCAN can give a metal moments that are too large, or that the real one lacks, and can choose the wrong order."], "caution": "The crystal's structure or ground state is in some doubt; see the notes after the results.", "structure": {"cell": {"a": 6.753, "c": 18.147}, "sites": [["Cr", "9d", 0.5, 0, 0.5], ["Sn", "3a", 0, 0, 0], ["S", "6c", 0, 0, 0.2407], ["S", "18h", 0.1675, 0.8325, 0.5754]], "relaxed_in": "r²SCAN", "starting_structure": "a calculated one from the Materials Project"}, "values": {"sites": {"Sn": {"isomer_shift_mm_per_s": 1.31, "quadrupole_splitting_mm_per_s": 0.36, "Vzz_1e21_V_per_m2": -4.3, "asymmetry": 0, "Vzz_axis": "along c", "contact_hyperfine_field_T": null}}}, "ground_state": {"method": "r²SCAN", "program": "dft", "energy_above_hull_meV_per_atom": 138, "magnetic_order": "ferromagnetic", "kind_of_order_is_decided_in_this_method": false}, "notes_on_the_results": {"notes": ["At Sn the calculation gives a contact hyperfine field of +91.6 T, counted as positive along the crystal's net spin moment.", "By Löwdin's projections, Sn's valence shell holds 1.20 s and 1.97 p electrons, of which the p orbital along the axis of Vzz holds 0.68 electrons, and the two across it 0.64 each on average. These counts move charge from anions to cations, so they compare only between sites with like neighbours, and to about 0.03 electron. In our tests an imbalance of under 0.2 electron followed the gradient poorly. In a few test crystals an s electron was worth about +3.6 mm/s of shift, and a p electron −0.4.", "The remaining notes are on the crystal's structure and ground state.", "The magnetic order is undecided, since the lowest states are too close to rank with confidence."]}, "run_times": {"this_property": ["r²SCAN single point with electric field gradients, 2 runs (12 atoms, spin-polarised): 20 s (432 k-points) and 30 s (800 k-points) on 16 vCPUs (AMD EPYC).", "r²SCAN single point (12 atoms, 8×8×8 k-mesh, spin-polarised): 22 s on 16 vCPUs (AMD EPYC).", "Together these used 19 vCPU-minutes."]}}